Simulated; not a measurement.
{"step": "Si–O + H₂ → Si–H + H–O", "site": "one of the stack's own Si–O bonds", "place": "0.4 Å into the Si from interface 1, the upper (001) face of Si under HfO₂", "stack": "HfO₂ on Si(001)", "series": ["the reactions of one bond (at Si104–O106, one of the stack's own Si–O bonds) in a stack of HfO₂ on Si(001), by the reagent", "the step X–Y + H₂ → X–H + H–Y (X and Y are the bond's own atoms), at the bonds of one interface in a stack of HfO₂ on Si(001), at interface 1, the upper (001) face of Si under HfO₂"], "model": "The clean cell has 237 atoms and is 10.9 × 10.9 Å in the plane. It repeats 17 Å of Si and 14 Å of amorphous HfO₂, with no vacuum. The cell is a periodic stack of 17 Å of Si(001), at its own r²SCAN lattice in the plane, and 14 Å of amorphous HfO₂, of about 10.0 g/cm³. The channel's two faces have 24 Si–O and 4 Si–H bonds, and 2 Si–Si between their own atoms. The film has just enough oxygen to close every shell. The learned potentials NEP89 and PET-MAD melted the film and cooled it over about 160 ps, with restraints that kept the faces' chosen bonds, the layers and a small dipole, and kept it from crystallising. It was chosen from several such quenches for a clean gap and a weak field in the channel, in r²SCAN. r²SCAN made and undid 24 defects in it, to let it settle, and relaxed its atoms and its period. A real interface has many local structures, and this is only one model.", "method": "Plane-wave PAW DFT in our DFT code, with waves that fade out about a cutoff of 510 eV and end at 561, the one k-point (¼, ¼, ¼) and 0.01 eV of Gaussian smearing. A model of springs sketched routes for this step, with its possible partners and the sides from which they meet. A learned potential followed those, and proposed 2 routes. The meta-GGA r²SCAN took a single point at each one's top, and relaxed the ends of each, with all atoms free in a fixed lattice. It ran a climbing-image nudged elastic band of five inner images on 1 of them. The screened hybrid HSE06 then relaxed that route's ends and band again. The values in the double range-separated hybrid HISS are single points on HSE06's structures. The values in r²SCAN+rVV10 and the GGA RPBE are single points on r²SCAN's structures. The periodic images of each stage's fitted dipole are removed by this study's own model of layered dielectrics. Every functional's start, top and end were solved with a search for lower electronic states. This is one step at one site of one model, and another mechanism can be lower. The energies have no vibrations, tunnelling or temperature.", "known_errors": "Against 10 measured activation energies of H₂'s reaction with dangling bonds and of the H's loss, with zero-point terms, HSE06 was 0.35 eV off on average (16% of their size). That missed our marks, but beat predicting no change between like cases. The others' mean misses were: HISS 0.36 eV (17%), r²SCAN 0.39 eV (18%). At the Si and Ge of a channel, its barriers counted from H₂ in the gas were on average 0.33 eV too low (21%), and its energies to free an H atom 0.48 eV too high (18%). Some of the measured barriers count from H₂ dissolved in the oxide, which could move that first error by 0.1 eV (6%) either way. Those are all in Si, SiGe, SiC or SiO₂, and no other material's, passivant's or step's energy was checked. In 162 cases drawn at random, a wider search from another seed found a top over 0.1 eV lower in r²SCAN for 11, by up to 1.05 eV (65% of its barrier). In 124 cases, VASP's r²SCAN barrier on the same structures differed by 0.01 eV on average (0.9%).", "conventions": "The reaction energy is the end's less the start's. Each is this route's own local minimum, with the reactants or the products side by side, and their lowest form can lie well under it. Atoms keep their numbers in the clean stack, but for added ones and the site's own H, which follow those, and z runs across the layers. Each near atom is given in one periodic image, so a bond may cross the cell's edge. An IAO charge is an atom's charge in our DFT code's intrinsic atomic orbitals.", "bonds_in_HSE06": {"broken": ["Si104–O106", "H238–H239"], "formed": ["Si104–H238", "O106–H239"]}, "barrier_eV": {"HSE06": 2.13, "HISS": 2.27, "r²SCAN": 2.14, "r²SCAN+rVV10": 2.13, "RPBE": 2.07}, "reverse_barrier_eV": {"HSE06": 0.17, "HISS": 0.2, "r²SCAN": 0.11, "r²SCAN+rVV10": 0.1, "RPBE": 0.09}, "reaction_energy_eV": {"HSE06": 1.96, "HISS": 2.07, "r²SCAN": 2.03, "r²SCAN+rVV10": 2.02, "RPBE": 1.98}, "eV over the neutral site alone and H₂ in the gas": {"start": {"HSE06": 0.46, "HISS": 0.42, "r²SCAN": 0.41, "r²SCAN+rVV10": 0.3, "RPBE": 0.75}, "top": {"HSE06": 2.59, "HISS": 2.69, "r²SCAN": 2.55, "r²SCAN+rVV10": 2.43, "RPBE": 2.81}, "end": {"HSE06": 2.42, "HISS": 2.49, "r²SCAN": 2.44, "r²SCAN+rVV10": 2.32, "RPBE": 2.73}}, "agreement_of_the_functionals": {"spread_of_the_barrier": "0.20 eV, or 9% of HSE06's barrier", "all_give_the_reaction_energy_one_sign": true}, "paths": {"HSE06": {"distance_along_it_angstrom": [0.0, 0.5, 1.49, 2.33, 3.27, 4.2, 4.86], "uncorrected_energy_eV": [0.0, 0.02, 0.08, 0.18, 1.11, 2.13, 1.96], "lengths_angstrom": {"Si104–O106": [1.73, 1.74, 1.74, 1.75, 2.04, 2.58, 2.83], "Si104–H238": [3.48, 3.21, 2.77, 2.47, 2.0, 1.64, 1.51], "O106–H239": [2.42, 2.43, 2.33, 2.22, 1.77, 1.25, 1.01], "H238–H239": [0.75, 0.74, 0.74, 0.74, 0.75, 0.93, 1.19]}}, "r²SCAN": {"distance_along_it_angstrom": [0.0, 0.13, 1.09, 2.28, 3.21, 4.33, 4.9], "uncorrected_energy_eV": [0.0, 0.0, 0.04, 0.14, 0.82, 2.14, 2.03], "lengths_angstrom": {"Si104–O106": [1.74, 1.74, 1.74, 1.75, 1.91, 2.59, 2.8], "Si104–H238": [3.47, 3.5, 2.99, 2.55, 2.06, 1.63, 1.52], "O106–H239": [2.42, 2.43, 2.39, 2.27, 1.84, 1.23, 1.02], "H238–H239": [0.74, 0.74, 0.74, 0.74, 0.75, 0.94, 1.16]}}}, "hydrogen's_vibrations_in_r²SCAN": {"moving_atoms_with_all_others_held": ["H238", "H239"], "harmonic_modes_per_cm": {"start": [269, 292, 418, 512, 652, 4321], "top": ["636i", 718, 1104, 1344, 1646, 2083], "end": [752, 913, 988, 1386, 1927, 2505], "H₂ in the gas": [4437]}, "zero_point_energy_to_add_eV": {"barrier": {"H": 0.027, "D": 0.019}, "top_over_H₂_in_the_gas": {"H": 0.15, "D": 0.11}, "reverse_barrier": {"H": -0.098, "D": -0.069}, "reaction_energy": {"H": 0.124, "D": 0.088}}}, "rates": {"about": "Estimates as (kT/h) exp(−barrier/kT), with any zero-point term above, and with no entropy or tunnelling. They are for atoms that already lie as at that end, so the supply of a reactant isn't in them. A barrier under 0.15 eV has none, nor has a path with no top between its ends, or an end that is held or that lies over a dip. The isotope ratio is from the harmonic partition functions of the modes above. An error of 0.1 eV is a factor of 18 at 125 °C, and of 6 at 400 °C.", "forward at 125 °C": {"log10_per_second": {"HSE06": -14.4, "HISS": -16.2, "r²SCAN": -14.5, "r²SCAN+rVV10": -14.4, "RPBE": -13.6}, "spread_in_decades": 2.6, "rate_over_that_with_D_for_every_moving_H": 1.6}, "forward at 400 °C": {"log10_per_second": {"HSE06": -3.0, "HISS": -4.1, "r²SCAN": -3.1, "r²SCAN+rVV10": -3.0, "RPBE": -2.6}, "spread_in_decades": 1.5, "rate_over_that_with_D_for_every_moving_H": 1.8}}, "electrons_in_HSE06": {"gap of Si, eV": 1.13, "start": {"iao_charges": {"H238": 0.06, "H239": -0.05, "Si104": 1.02, "O106": -0.84}}, "top": {"iao_charges": {"H238": -0.06, "H239": 0.24, "Si104": 0.81, "O106": -0.83}}, "end": {"iao_charges": {"H238": -0.12, "H239": 0.34, "Si104": 0.68, "O106": -0.76}}}, "ends_in_HSE06": {"start": [{"atom": "H238", "bonds_angstrom": {"H239": 0.746}}, {"atom": "H239", "bonds_angstrom": {"H238": 0.746}}, {"atom": "Si104", "bonds_angstrom": {"O115": 1.6, "O106": 1.735, "Si95": 2.285, "Si96": 2.327}, "bond_angles_degrees": [96.4, 103.9, 108.4, 111.4, 117.0, 119.7]}, {"atom": "O106", "bonds_angstrom": {"Si97": 1.717, "Si104": 1.735, "Hf236": 2.257}, "bond_angles_degrees": [96.9, 130.9, 132.1]}], "end": [{"atom": "H238", "bonds_angstrom": {"Si104": 1.512}}, {"atom": "H239", "bonds_angstrom": {"O106": 1.005}}, {"atom": "Si104", "bonds_angstrom": {"H238": 1.512, "O115": 1.622, "Si96": 2.305, "Si95": 2.314}, "bond_angles_degrees": [88.6, 92.4, 99.1, 118.3, 127.3, 134.3]}, {"atom": "O106", "bonds_angstrom": {"H239": 1.005, "Si97": 1.677, "Hf236": 2.104}, "bond_angles_degrees": [106.5, 109.5, 132.7]}]}, "near_atoms_in_HSE06_angstrom": {"start": {"H239": [1.73, -0.44, 0.4], "H238": [1.62, -0.56, 1.12], "O106": [-0.04, 1.04, -0.33], "Si104": [-1.04, -0.16, -1.09], "O173": [-1.42, 0.46, 1.92], "Hf236": [0.07, 1.73, 1.82], "Si97": [1.17, 2.09, -0.94], "O115": [-2.16, -0.85, -0.18], "O157": [0.93, 0.27, 2.9], "Si96": [0.34, -1.74, -2.09], "O195": [-0.55, -2.36, 2.37], "Si95": [-2.47, 1.07, -2.38], "O108": [1.45, 2.78, 0.53], "Si99": [2.11, -2.68, -0.81], "O110": [1.74, -3.16, 0.69], "Hf154": [-3.17, -0.51, 1.52], "Si91": [2.86, 0.89, -2.07], "Hf142": [-0.8, -0.66, 3.69], "Si100": [3.78, -0.94, -0.9], "H111": [4.08, -0.52, 0.48], "O139": [-1.06, 3.27, 2.4], "O107": [-2.5, 3.47, -0.21], "Si94": [0.12, 3.69, -2.22], "O164": [3.42, 1.79, 2.06], "Hf146": [0.98, -3.66, 2.46], "Si88": [-1.13, -3.14, -3.3], "Si87": [-3.91, -0.44, -3.4], "O210": [3.27, -0.85, 4.09]}, "top, those over 0.1 Å from the start": {"H239": [0.0, 0.0, 0.0], "H238": [-0.3, -0.86, 0.17], "O106": [0.22, 1.21, -0.2], "Si104": [-1.27, -0.69, -1.13], "O173": [-1.44, 0.5, 1.79], "Hf236": [0.08, 1.83, 1.81], "Si97": [1.32, 2.23, -0.89], "O115": [-2.58, -1.12, -0.31], "O157": [0.94, 0.31, 2.79], "Si96": [0.31, -1.94, -2.25], "Si95": [-2.38, 1.0, -2.26], "O108": [1.54, 3.04, 0.52], "H111": [3.89, -0.57, 0.55], "Si88": [-1.15, -3.29, -3.43]}, "end, those over 0.1 Å from the start": {"H239": [0.0, 0.37, -0.25], "H238": [-0.41, -0.72, 0.03], "O106": [0.21, 1.35, -0.18], "Si104": [-1.35, -0.8, -1.15], "O173": [-1.44, 0.49, 1.77], "Hf236": [0.06, 1.84, 1.86], "Si97": [1.37, 2.32, -0.91], "O115": [-2.71, -1.2, -0.37], "O157": [0.95, 0.32, 2.81], "Si96": [0.27, -2.0, -2.27], "Si95": [-2.38, 0.95, -2.25], "O108": [1.57, 3.09, 0.52], "Si99": [2.04, -2.74, -0.85], "Si100": [3.68, -0.97, -0.87], "H111": [3.87, -0.6, 0.55], "O139": [-1.07, 3.38, 2.42], "Si88": [-1.17, -3.34, -3.48]}}, "run_times": ["r²SCAN relaxation in our DFT code (237 atoms): 120 s on 16 vCPUs (AMD EPYC).", "r²SCAN single point with a search for lower states in our DFT code, 4 runs (237 to 239 atoms): 243 to 821 s each on 16 vCPUs (AMD EPYC, Intel Xeon).", "sketches of the reaction's routes from a model of springs: 5 s on 2 vCPUs (AMD EPYC).", "searches for saddles and their ends with a learned potential, and not DFT (239 atoms): 26 s on one shared H100.", "r²SCAN single point in our DFT code, 2 runs (239 atoms): 111 to 134 s each on 16 vCPUs (Intel Xeon).", "r²SCAN relaxation of a reaction's end in our DFT code, 4 runs (239 atoms): 123 to 1,128 s each on 16 vCPUs (AMD EPYC, Intel Xeon).", "r²SCAN elastic band in our DFT code (239 atoms): 1,642 s on 16 vCPUs (AMD EPYC).", "HSE06 relaxation in our DFT code (237 atoms): 712 s on 16 vCPUs (AMD EPYC).", "HSE06 single point with a search for lower states in our DFT code, 4 runs (237 to 239 atoms): 1,194 to 1,828 s each on 32 vCPUs (AMD EPYC, Intel Xeon).", "HSE06 relaxation of a reaction's end in our DFT code, 2 runs (239 atoms): 794 to 972 s each on 16 vCPUs (AMD EPYC, Intel Xeon).", "HSE06 elastic band in our DFT code (239 atoms): 4,086 s on 32 vCPUs (AMD EPYC).", "HISS single point with a search for lower states in our DFT code, 4 runs (237 to 239 atoms): 1,252 to 3,761 s each on 32 vCPUs (AMD EPYC, Intel Xeon).", "RPBE single point with a search for lower states in our DFT code, 4 runs (237 to 239 atoms): 126 to 362 s each on 16 vCPUs (AMD EPYC, Intel Xeon).", "r²SCAN+rVV10 single point with a search for lower states in our DFT code, 4 runs (237 to 239 atoms): 154 to 362 s each on 16 vCPUs (AMD EPYC, Intel Xeon).", "r²SCAN displacements of hydrogen in our DFT code, 3 runs (239 atoms): 598 to 1,151 s each on 16 vCPUs (Intel Xeon)."]}